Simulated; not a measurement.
{"conductor": "Cu (fcc)", "boundary": "Σ27 (115)[1-10] symmetric tilt boundary", "disorientation_deg": 31.6, "guest": "Ni", "series": ["The resistance that guests add to the Σ27 (115)[1-10] symmetric tilt boundary of Cu (fcc)", "The resistance that Ni adds to conductors' grain boundaries"], "method": "Landauer transmission at zero bias between two semi-infinite perfect crystals, from plane-wave PAW DFT in our DFT code, in r²SCAN, PBEsol and LAK (the meta-GGA of Lebeda, Aschebrock and Kümmel), all on one structure. The junction's potential comes from a slab of 162 atoms, with about 15 Å or more of each crystal, k-points that span 38 Å or more, a Gaussian smearing of 0.1 eV and no search for lower electronic states. Each crystal's potential comes from a bulk run of its own. The plane waves fade out smoothly around 480 eV in r²SCAN, 360 eV in PBEsol and 570 eV in LAK. The conductance per area, G, is averaged over the electrons' energies at 300 K, with the atoms at rest, and is summed over 1,434 inequivalent k-points in r²SCAN, which the program refined. With G₁ and G₂ the perfect crystals' ballistic conductances, the specific resistance is 1/G − (1/G₁ + 1/G₂)/2, a formula that takes the arriving electrons' directions to be randomised. 1 fΩ m² is 10⁻¹⁵ Ω m². Those sizes and methods are of the cell with 3.01 guests per nm². The clean boundary has the same cutoffs, in its own repeat.", "structure_found_by": "The clean boundary is flat, ordered and at 0 K. 4,129 trials on interatomic potentials, ranked by the learned potential PET-MAD, proposed its forms. r²SCAN relaxed the best in a periodic bicrystal, whose boundaries are about 12 Å apart, and this is the lowest that ended soundly, or the simplest that ties with it. It was then set between two perfect crystals at r²SCAN's lattice, which were held at the offset of that bicrystal's grains, and r²SCAN relaxed the 26 Å between them again, in a slab with about 7 Å or more of each. At 1.0 guests per nm², a learned potential proposed the guest's sites, r²SCAN relaxed 10 of them, and the lowest sound one was taken. Each denser cell starts from that site in a smaller repeat, with no new search, so it needn't be the lowest form at its coverage, and whether it would form wasn't calculated. Every cell was relaxed as a bicrystal with guests at one of its two boundaries, whose grains could part and slide, and then between perfect crystals as the clean one was. The guests are an ordered array, and not a random one. The dilute guest had no moment over 0.1 μB, so no cell has spin.", "tests": "On 15 ordered grain boundaries in 11 conductors, 25 Å of each crystal in the slab changed the resistance by at most 0.5%. Relaxing a region about 10 Å thicker around each of those boundaries changed its resistance by at most 2%. As a second code, SIESTA with TBtrans repeated 200 of our smaller ordered boundaries in PBEsol, on the same structures and by the same formula. Of those, 95 had a guest, and 183 were drawn at random. It gave no result on 2 more. Our DFT code's whole resistance differed from SIESTA's by a median 1.3%, and by at most 20%. In seven null tests, in which the guest was the host's own atom in a shaken supercell, the resistance came within 1.5% of the clean boundary's, and our margin for a real change is twice that. Without the refined run, what the guests add in the main method moved by a median 0.2% of the clean boundary's resistance, and by at most 3%, in 51 cells of 19 cases. A null test at copper's coherent twin was then 3.6% off, so without that run the margin is 7% at a boundary that reflects under a tenth.", "lab_check": "We found no usable measurement of what a known amount of an impurity adds to a boundary's resistance. On elemental metals' clean boundaries this method missed its lab check, as in earlier studies, since real polycrystals resisted up to several times as much.", "doubts": ["Some of these results are doubtful; see the notes after them."], "the_dilute_site": {"about": "In r²SCAN, PBEsol and RPBE, on r²SCAN's structures, scaled to each method's lattice, at a fixed length and at 0 K. A negative energy favours the boundary over the guest's lowest site in the bulk. In 20 tests, twice the area moved such an energy by about 0.04 eV on average (3 to 6% of the mean size), and by 0.2 eV at most. The lab check above isn't of these energies.", "sort": "in place of Cu", "distance_from_the_boundary's_plane_A": 2.29, "segregation_energy_eV": {"r²SCAN": -0.03, "PBEsol": -0.02, "RPBE": -0.03}}, "by_coverage": [{"guests_per_nm2": 1.0, "guests'_spacing_along_their_rows_and_between_those_A": [7.6, 13.2], "doubts": ["Some of these results are doubtful; see the notes after them."], "results": {"r²SCAN": {"specific_resistance_fOhm_m2": 0.132, "conductance_per_fOhm_m2": 0.9833, "perfect_crystal's_ballistic_conductance_per_fOhm_m2": 1.13, "percent_of_channels_reflected": 13.0, "program's_estimate_of_the_k_sum's_error_in_the_conductance_percent": 0.2}, "PBEsol": {"specific_resistance_fOhm_m2": 0.131, "conductance_per_fOhm_m2": 0.9862, "perfect_crystal's_ballistic_conductance_per_fOhm_m2": 1.13, "percent_of_channels_reflected": 12.9, "program's_estimate_of_the_k_sum's_error_in_the_conductance_percent": 0.3}, "LAK": {"specific_resistance_fOhm_m2": 0.135, "conductance_per_fOhm_m2": 0.978, "perfect_crystal's_ballistic_conductance_per_fOhm_m2": 1.13, "percent_of_channels_reflected": 13.2, "program's_estimate_of_the_k_sum's_error_in_the_conductance_percent": 0.2}}, "clean_boundary's_specific_resistance_fOhm_m2": {"r²SCAN": 0.121, "PBEsol": 0.122, "LAK": 0.124}, "added_resistance_fOhm_m2": {"r²SCAN": 0.01, "PBEsol": 0.01, "LAK": 0.011}, "added_as_percent_of_the_clean": {"r²SCAN": 9, "PBEsol": 8, "LAK": 9}, "agreement": "All 3 methods with a value have it raise the resistance, by 8% to 9%.", "in_r²SCAN": {"guest's_neighbours_within_1.25_times_its_shortest_bonds_A": {"Cu": [2.43, 2.43, 2.44, 2.44, 2.48, 2.48, 2.49, 2.52, 2.52, 2.53, 2.53, 2.63]}, "widening_over_the_clean_boundary_A": -0.01, "grains'_slide_from_the_start_A": 0.01, "largest_change_in_a_distance_under_3.5_A_from_the_start_A": 0.01, "guest's_Bader_charge_e": -0.09}, "notes_on_the_results": {"doubts": ["In r²SCAN and PBEsol and LAK this cell or the clean one lacks the second, refined self-consistent run, so their difference is less sure.", "An atom moved by 0.4 Å in the last relaxation, so this form differs from the bicrystal's."]}}, {"guests_per_nm2": 3.01, "guests'_spacing_along_their_rows_and_between_those_A": [2.5, 13.1], "doubts": ["Some of these results are doubtful; see the notes after them."], "results": {"r²SCAN": {"specific_resistance_fOhm_m2": 0.151, "conductance_per_fOhm_m2": 0.9655, "perfect_crystal's_ballistic_conductance_per_fOhm_m2": 1.13, "percent_of_channels_reflected": 14.6, "program's_estimate_of_the_k_sum's_error_in_the_conductance_percent": 0.2}, "PBEsol": {"specific_resistance_fOhm_m2": 0.15, "conductance_per_fOhm_m2": 0.9682, "perfect_crystal's_ballistic_conductance_per_fOhm_m2": 1.13, "percent_of_channels_reflected": 14.6, "program's_estimate_of_the_k_sum's_error_in_the_conductance_percent": 0.3}, "LAK": {"specific_resistance_fOhm_m2": 0.155, "conductance_per_fOhm_m2": 0.9597, "perfect_crystal's_ballistic_conductance_per_fOhm_m2": 1.13, "percent_of_channels_reflected": 14.8, "program's_estimate_of_the_k_sum's_error_in_the_conductance_percent": 0.2}}, "clean_boundary's_specific_resistance_fOhm_m2": {"r²SCAN": 0.121, "PBEsol": 0.122, "LAK": 0.124}, "added_resistance_fOhm_m2": {"r²SCAN": 0.029, "PBEsol": 0.029, "LAK": 0.03}, "added_as_percent_of_the_clean": {"r²SCAN": 24, "PBEsol": 24, "LAK": 24}, "agreement": "All 3 methods with a value have it raise the resistance, by 24%.", "in_r²SCAN": {"guest's_neighbours_within_1.25_times_its_shortest_bonds_A": {"Cu": [2.41, 2.41, 2.43, 2.43, 2.47, 2.47, 2.5, 2.5, 2.53, 2.61], "Ni": [2.53, 2.53]}, "widening_over_the_clean_boundary_A": -0.04, "grains'_slide_from_the_start_A": 0.04, "largest_change_in_a_distance_under_3.5_A_from_the_start_A": 0.07, "guest's_Bader_charge_e": -0.09}, "notes_on_the_results": {"doubts": ["In r²SCAN and PBEsol and LAK this cell or the clean one lacks the second, refined self-consistent run, so their difference is less sure.", "An atom moved by 0.3 Å in the last relaxation, so this form differs from the bicrystal's."]}}], "the_boundary": {"about": "In r²SCAN, for the clean boundary in the periodic bicrystal. A bond joins atoms within 3.05 Å. An atom is disturbed if its neighbours lie, as a root mean square, over a tenth of the shortest bond from their places in either grain. The grains are distorted even in their middles, so the bicrystal's two boundaries interact. ", "lattice_constants_A": [3.576, 3.576, 3.576], "energy_J_m2": 0.767, "excess_volume_A3_per_A2": 0.1, "repeat's_area_A2": 33.2, "the_boundary's_plane_is": "a glide plane", "disturbed_atoms_per_nm2": 72.3, "net_bonds_missing_per_nm2": 6.0, "shortest_distances_A": {"bicrystal": {"Cu–Cu": 2.41}, "bulk": {"Cu–Cu": 2.53}}}, "structure_at_3.01_guests_per_nm2": {"guest's_place_among_the_atoms_between_counted_from_0": 30, "repeat_in_the_plane_A": [[2.5284, 0.0, 0.0], [0.0, 13.1378, 0.0]], "lower_crystal": {"fills_the_heights_below_A": -0.29, "vectors_A": [[-2.5284, 0.0, 0.0], [1.2642, -6.5689, 0.0], [0.0, 2.4329, 0.6881]], "atoms_A": [["Cu", -0.003, 3.284, 6.247]]}, "atoms_between_A": [["Cu", -0.003, 7.664, 0.052], ["Cu", 1.261, 1.084, 0.041], ["Cu", -0.003, 10.096, 0.749], ["Cu", 1.261, 3.512, 0.722], ["Cu", -0.003, 12.521, 1.429], ["Cu", 1.261, 5.95, 1.412], ["Cu", -0.003, 1.801, 2.095], ["Cu", 1.261, 8.392, 2.117], ["Cu", -0.003, 4.222, 2.763], ["Cu", 1.261, 10.83, 2.821], ["Cu", -0.003, 6.665, 3.454], ["Cu", 1.261, 0.108, 3.498], ["Cu", -0.003, 9.131, 4.18], ["Cu", 1.261, 2.506, 4.157], ["Cu", -0.003, 11.574, 4.904], ["Cu", 1.261, 4.923, 4.793], ["Cu", -0.003, 0.813, 5.592], ["Cu", 1.261, 7.398, 5.476], ["Cu", 2.526, 3.204, 6.219], ["Cu", 1.261, 9.894, 6.238], ["Cu", -0.003, 5.658, 6.785], ["Cu", 1.261, 12.282, 7.049], ["Cu", 2.525, 8.164, 7.472], ["Cu", 1.261, 1.495, 7.691], ["Cu", 1.261, 3.98, 8.223], ["Cu", -0.003, 10.572, 8.358], ["Cu", 1.261, 6.452, 8.732], ["Cu", 1.261, 8.752, 9.538], ["Cu", -0.003, 12.939, 9.292], ["Cu", 2.526, 2.345, 9.657], ["Ni", 2.526, 4.918, 10.121], ["Cu", 1.261, 10.99, 10.532], ["Cu", 1.261, 6.824, 11.128], ["Cu", 1.261, 0.897, 11.286], ["Cu", 2.526, 8.886, 11.675], ["Cu", 1.261, 3.409, 11.506], ["Cu", -0.003, 12.124, 12.294], ["Cu", 2.526, 5.313, 12.616], ["Cu", 1.261, 10.143, 13.29], ["Cu", 2.526, 2.743, 13.446], ["Cu", 1.261, 7.405, 13.602], ["Cu", 1.261, 0.574, 13.777], ["Cu", 1.261, 4.726, 14.62], ["Cu", -0.003, 11.666, 14.733], ["Cu", -0.003, 9.036, 15.161], ["Cu", -0.003, 6.585, 15.761], ["Cu", 1.261, 2.383, 15.507], ["Cu", 1.261, 13.184, 16.188], ["Cu", -0.003, 4.164, 16.713], ["Cu", 1.261, 10.686, 16.663], ["Cu", 1.261, 8.256, 17.237], ["Cu", -0.003, 1.713, 17.528], ["Cu", 1.261, 5.886, 17.955], ["Cu", -0.003, 12.35, 18.138], ["Cu", -0.003, 9.921, 18.711], ["Cu", 1.261, 3.439, 18.771], ["Cu", -0.003, 7.534, 19.364], ["Cu", 1.261, 0.925, 19.501], ["Cu", -0.003, 5.129, 20.069], ["Cu", 1.261, 11.606, 20.151], ["Cu", -0.003, 2.653, 20.802], ["Cu", 1.261, 9.195, 20.79], ["Cu", -0.003, 0.182, 21.516], ["Cu", 1.261, 6.785, 21.457], ["Cu", -0.003, 10.881, 22.19], ["Cu", 1.261, 4.351, 22.14], ["Cu", -0.003, 8.454, 22.855], ["Cu", 1.261, 1.897, 22.851], ["Cu", -0.003, 6.027, 23.526], ["Cu", 1.261, 12.586, 23.551], ["Cu", -0.003, 3.59, 24.206], ["Cu", 1.261, 10.142, 24.231], ["Cu", -0.003, 1.148, 24.908], ["Cu", 1.261, 7.708, 24.911]], "upper_crystal": {"fills_the_heights_above_A": 25.244, "vectors_A": [[2.5284, 0.0, 0.0], [-1.2642, 6.5689, 0.0], [0.0, -2.4329, 0.6881]], "atoms_A": [["Cu", -0.003, 9.894, 18.707]]}}, "notes_on_the_results": {"doubts": ["The bicrystal in which it was searched was distorted even in its grains' middles, so thicker grains may have another form.", "In r²SCAN the guest hardly binds to this boundary, if at all, so it wouldn't gather there. Its site lies 2.3 Å from the plane."]}, "run_times": ["r²SCAN relaxation between two leads, in our DFT code (114 atoms): 21 s on one H200.", "r²SCAN relaxation of a bicrystal and its third vector, in our DFT code, 2 runs (216 atoms): 121 to 518 s each on 32 vCPUs (AMD EPYC 9755, Intel Xeon).", "r²SCAN relaxation between two leads, in our DFT code, in which at least one calculation stopped for want of memory: 1,097 s on 32 vCPUs (AMD EPYC 9755).", "r²SCAN relaxation between two leads, in our DFT code (342 atoms): 99 s on one H100.", "r²SCAN transmission in our DFT code, 2 runs (162 to 486 atoms): 117 to 1,275 s each on one H100.", "PBEsol transmission in our DFT code, 2 runs (162 to 486 atoms): 123 to 1,078 s each on one H100.", "LAK transmission in our DFT code, 2 runs (162 to 486 atoms): 130 to 1,248 s each on one H100.", "r²SCAN relaxation of a bicrystal and its third vector, in our DFT code, 2 runs (72 atoms): 65 to 101 s each on 16 vCPUs (AMD EPYC, AMD EPYC 9755).", "r²SCAN relaxation between two leads, in our DFT code (114 atoms): 375 s on 32 vCPUs (AMD EPYC).", "r²SCAN transmission in our DFT code (162 atoms): 2,496 s on 32 vCPUs (AMD EPYC).", "PBEsol transmission in our DFT code (162 atoms): 4,561 s on 32 vCPUs (Intel Xeon).", "LAK transmission in our DFT code (162 atoms): 3,475 s on 32 vCPUs (AMD EPYC)."]}